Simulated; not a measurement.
{"material": "amorphous Zr₁O₁.₇₁N₀.₁₉ on monolayer MoS₂", "family": "amorphous insulators on monolayer channels", "design": {"channel": "MoS2", "host": "Zr", "guest": null, "share": 0.3, "nitrogen": 0.1}, "what": "one periodic stack of amorphous Zr₁O₁.₇₁N₀.₁₉ and monolayer MoS₂, with two interfaces", "formula": "Mo12Zr38H8N8O68S24", "method": "A stack is periodic, with one perfect trigonal prismatic sheet of 12 formula units between the two faces of a film of the insulator. The film was melted and quenched alone by the learned potential PET-MAD, with every mass set to 25 u, and four hydrogens on each face, which extra anions balance (two H₂O in an oxide). Restraints kept it within 21 Å, the anions apart, and each hydrogen on an anion near its face. That potential, with D3's dispersion, laid the sheet on the film and set the stack's height. Then r²SCAN+rVV10 relaxed its atoms for up to about eight steps at Γ, and r²SCAN at one other k-point lined up the sheet and the film's middle by the potentials at their atoms. The insulator's edges are medians over 6 cells of the glass alone, which PET-MAD quenched and r²SCAN relaxed. They are from PBE0 with 1/ε∞ of exact exchange, in one snapshot of PET-MAD's zero-point and 300 K vibrations. The sheet is cut from the 2H crystal, as r²SCAN+rVV10 relaxes that. Its edges are the free sheet's in HSE06, each moved as spin–orbit coupling moves r²SCAN's. The code is our DFT code, but for the crystal, the spin–orbit shifts and the glass's ε∞, which are VASP's.", "check_against_measurements": {"summary": "This method failed its check, against 20 barriers for holes by photoemission on MoS₂ and WS₂ of one or more layers. A change of insulator was 1.31 eV off (root mean square), where 0.5 was allowed and predicting no change gives 1.28. The values were 1.0 eV off, and the worst, one each of TiO₂ and ZnO, 2.5 eV. Three changes of channel on silica were 0.95 eV off, against 0.57. Six conduction edges by internal photoemission were from 0.4 eV too low to 1.4 eV too high. These figures are from before hydrogen was tethered to the anions in the melt. The channel's gap, which the barrier for electrons subtracts, is unchecked, as are the density, the permittivity and the bonds.", "properties": {}}, "caveats": ["The barriers rest on the dipoles of the film's faces, which the potential and the assumed amount of hydrogen set, and the standard errors leave that out. The potential feels no long-range field, and nothing keeps a film unpolarised. So a stack's barriers are for the film's middle, between faces whose own can differ by 2 eV. An insulator that is grown on a sheet may meet it quite differently, and its screening of the sheet's gap isn't included.", "A stack has a gap if r²SCAN gives it over 0.3 eV at its one k-point. The others are averaged in, and the mean is unsound if they are the majority.", "By our own rule, a cell is partly crystallised if its cations' strongest Bragg peak is over half a perfect crystal's. Glassy ones have 0.15 to 0.4 of it, and some lie between.", "The hybrid's gaps of these glasses can miss those of real films by about 2 eV either way. Silica's is 9.9 eV against a measured 8.9 (Afanas'ev and Stesmans, 2000).", "The quick quench leaves defects in some films, such as molecules of water, or silicon with under four anions."], "against_photoemission": "This very pair wasn't compared. In the check's ZrO₂ on monolayer MoS₂, the barrier for holes is 1.51 eV below one group's measured value. In the check's ZrO₂ on multilayer MoS₂, the barrier for holes is 0.23 eV above one group's measured value. Those two groups' measurements conflict by about 1.7 eV, once the calculated change with thickness is allowed for. Nitrogen moves the valence edge, and this design may miss by another amount.", "this_stack": {"electron_barrier_ev": 1.54, "hole_barrier_ev": 1.108, "r2scan_gap_at_one_k_point_ev": 2.081}, "mean_of_all_stacks": {"electron_barrier_ev": 1.592, "hole_barrier_ev": 1.056, "percent_with_a_gap": 100.0}, "partly_crystallised": false, "strongest_bragg_peak_of_the_cations": 0.282, "closest_pair_across_without_hydrogen": {"atoms": "S–O", "angstrom": 2.93}, "hydrogens_on_no_anion": 0, "quench_ps": 14.4, "structure_from_learned_potential": {"lattice_angstrom": [[11.0, 0.0, 0.0], [-5.5, 9.526, 0.0], [0.0, 0.0, 23.648]], "sites_fractional": [["Mo", 0.1642, 0.6829, 0.0644], ["S", 0.8289, 0.3479, 0.9994], ["S", 0.8303, 0.3491, 0.1303], ["Mo", 0.3314, 0.0161, 0.0652], ["S", 0.9957, 0.6833, 0.9998], ["S", 0.9969, 0.6822, 0.1305], ["Mo", 0.1637, 0.1825, 0.0647], ["S", 0.8309, 0.8496, 0.9989], ["S", 0.8296, 0.8494, 0.1305], ["Mo", 0.33, 0.5158, 0.0643], ["S", 0.997, 0.1816, 0.9985], ["S", 0.9968, 0.1823, 0.1302], ["Mo", 0.4978, 0.8512, 0.0639], ["S", 0.1633, 0.5155, 0.9987], ["S", 0.1636, 0.5158, 0.1302], ["Mo", 0.4976, 0.3491, 0.0645], ["S", 0.1653, 0.0158, 0.0002], ["S", 0.1647, 0.0171, 0.1308], ["Mo", 0.6646, 0.682, 0.0642], ["S", 0.3301, 0.3502, 0.9991], ["S", 0.3304, 0.3493, 0.1301], ["Mo", 0.8299, 0.0158, 0.0644], ["S", 0.4976, 0.683, 0.9984], ["S", 0.4974, 0.6846, 0.1284], ["Mo", 0.6636, 0.1817, 0.0649], ["S", 0.3309, 0.85, 0.9987], ["S", 0.3311, 0.8494, 0.1302], ["Mo", 0.8292, 0.5149, 0.0647], ["S", 0.4971, 0.1814, 0.9992], ["S", 0.4977, 0.1832, 0.1307], ["Mo", 0.997, 0.8499, 0.0653], ["S", 0.6641, 0.5152, 0.9983], ["S", 0.6642, 0.5157, 0.1302], ["Mo", 0.9964, 0.3482, 0.0645], ["S", 0.6644, 0.0167, 0.9984], ["S", 0.6638, 0.0159, 0.1302], ["N", 0.356, 0.0536, 0.7378], ["O", 0.1283, 0.0357, 0.3473], ["O", 0.2923, 0.9302, 0.8531], ["O", 0.2816, 0.5534, 0.8175], ["O", 0.2643, 0.7651, 0.4143], ["O", 0.758, 0.8286, 0.8081], ["Zr", 0.7601, 0.0811, 0.3914], ["O", 0.5083, 0.8399, 0.8629], ["O", 0.4604, 0.6227, 0.3597], ["Zr", 0.4148, 0.5691, 0.5441], ["O", 0.7591, 0.691, 0.3319], ["O", 0.5314, 0.4562, 0.5397], ["Zr", 0.0486, 0.7949, 0.8494], ["O", 0.0887, 0.2412, 0.8269], ["O", 0.9063, 0.9921, 0.6167], ["O", 0.445, 0.3035, 0.7877], ["O", 0.3383, 0.1858, 0.5725], ["N", 0.6812, 0.4217, 0.4277], ["O", 0.8112, 0.7474, 0.5489], ["N", 0.7207, 0.5044, 0.6277], ["Zr", 0.5095, 0.0208, 0.6924], ["Zr", 0.4349, 0.1249, 0.8237], ["O", 0.9958, 0.1614, 0.5307], ["O", 0.7187, 0.5173, 0.7432], ["Zr", 0.8924, 0.9488, 0.5141], ["O", 0.1112, 0.7367, 0.5494], ["Zr", 0.605, 0.5794, 0.6713], ["O", 0.2261, 0.3754, 0.5639], ["O", 0.9658, 0.5147, 0.4182], ["Zr", 0.3213, 0.3734, 0.83], ["Zr", 0.567, 0.2327, 0.3638], ["O", 0.2657, 0.6144, 0.5938], ["Zr", 0.8389, 0.5579, 0.3644], ["O", 0.8893, 0.9835, 0.4309], ["Zr", 0.5553, 0.5376, 0.3155], ["Zr", 0.1788, 0.86, 0.7222], ["O", 0.8977, 0.2423, 0.4414], ["Zr", 0.8034, 0.3519, 0.4759], ["Zr", 0.9243, 0.8693, 0.3687], ["Zr", 0.1303, 0.1688, 0.5932], ["Zr", 0.2704, 0.0771, 0.4963], ["O", 0.6583, 0.2366, 0.5426], ["O", 0.8517, 0.6436, 0.8518], ["O", 0.6108, 0.2301, 0.6671], ["Zr", 0.9102, 0.6604, 0.595], ["O", 0.7214, 0.193, 0.3383], ["Zr", 0.2485, 0.2221, 0.3803], ["N", 0.8781, 0.7139, 0.4318], ["O", 0.3666, 0.133, 0.4163], ["O", 0.0192, 0.7982, 0.663], ["Zr", 0.9558, 0.0311, 0.828], ["N", 0.3178, 0.2023, 0.8812], ["O", 0.9507, 0.507, 0.6397], ["O", 0.9331, 0.0794, 0.7427], ["O", 0.5054, 0.5463, 0.2392], ["O", 0.1281, 0.6731, 0.8921], ["O", 0.1347, 0.7237, 0.7829], ["Zr", 0.6767, 0.612, 0.8122], ["O", 0.1484, 0.5031, 0.6991], ["O", 0.8558, 0.5437, 0.5191], ["Zr", 0.2502, 0.9204, 0.3697], ["O", 0.1579, 0.0934, 0.6714], ["O", 0.7594, 0.7804, 0.6794], ["O", 0.5367, 0.966, 0.6058], ["O", 0.0403, 0.2627, 0.6492], ["Zr", 0.698, 0.5832, 0.4809], ["O", 0.7919, 0.0712, 0.8448], ["O", 0.1376, 0.3302, 0.3828], ["O", 0.6455, 0.9442, 0.7016], ["O", 0.618, 0.2445, 0.864], ["O", 0.3801, 0.9827, 0.5209], ["O", 0.4226, 0.0412, 0.3278], ["Zr", 0.7797, 0.2459, 0.8306], ["O", 0.4086, 0.7993, 0.7599], ["Zr", 0.0528, 0.2976, 0.7353], ["O", 0.4242, 0.3323, 0.3397], ["O", 0.7191, 0.9584, 0.5384], ["N", 0.0409, 0.759, 0.3371], ["Zr", 0.577, 0.0116, 0.5083], ["O", 0.309, 0.8548, 0.6616], ["Zr", 0.0997, 0.3321, 0.4775], ["O", 0.8212, 0.9781, 0.329], ["Zr", 0.339, 0.233, 0.713], ["N", 0.2643, 0.3621, 0.7431], ["O", 0.5119, 0.5194, 0.8607], ["O", 0.1395, 0.9053, 0.4454], ["Zr", 0.3096, 0.7514, 0.8419], ["O", 0.2191, 0.2284, 0.4645], ["O", 0.9988, 0.4112, 0.5289], ["Zr", 0.3359, 0.591, 0.735], ["O", 0.2754, 0.5312, 0.4721], ["O", 0.0439, 0.9131, 0.7728], ["Zr", 0.7824, 0.4128, 0.6939], ["O", 0.9174, 0.4187, 0.874], ["Zr", 0.4222, 0.7072, 0.4268], ["O", 0.6784, 0.4219, 0.3148], ["O", 0.0255, 0.9483, 0.8837], ["O", 0.4361, 0.7826, 0.5189], ["O", 0.0887, 0.993, 0.5429], ["O", 0.5973, 0.0845, 0.7794], ["Zr", 0.625, 0.9069, 0.7941], ["O", 0.4518, 0.3681, 0.6554], ["Zr", 0.5533, 0.3168, 0.5878], ["N", 0.5248, 0.671, 0.6189], ["Zr", 0.3145, 0.8118, 0.5781], ["O", 0.5885, 0.9141, 0.4286], ["Zr", 0.6737, 0.8799, 0.6225], ["O", 0.5325, 0.6159, 0.7481], ["Zr", 0.95, 0.938, 0.6925], ["Zr", 0.0838, 0.4441, 0.6083], ["O", 0.8726, 0.3272, 0.7519], ["O", 0.6355, 0.1558, 0.4409], ["Zr", 0.0526, 0.6947, 0.4642], ["O", 0.5562, 0.6521, 0.4734], ["H", 0.4881, 0.5974, 0.2102], ["H", 0.7907, 0.9673, 0.2903], ["H", 0.1109, 0.3865, 0.3611], ["H", 0.0467, 0.7602, 0.2935], ["H", 0.2304, 0.1267, 0.9009], ["H", 0.3902, 0.2529, 0.9124], ["H", 0.8693, 0.4704, 0.8826], ["H", 0.0609, 0.5705, 0.8886]]}, "structure_after_r2scan": {"lattice_angstrom": [[11.0, 0.0, 0.0], [-5.5, 9.526, 0.0], [0.0, 0.0, 23.648]], "sites_fractional": [["Mo", 0.1472, 0.7007, 0.069], ["S", 0.8129, 0.3666, 0.004], ["S", 0.8138, 0.3678, 0.1356], ["Mo", 0.3137, 0.034, 0.0698], ["S", 0.9805, 0.702, 0.0032], ["S", 0.9805, 0.7006, 0.1353], ["Mo", 0.147, 0.2008, 0.0695], ["S", 0.8138, 0.8673, 0.0029], ["S", 0.8128, 0.8668, 0.1354], ["Mo", 0.3135, 0.5338, 0.0694], ["S", 0.9804, 0.2005, 0.003], ["S", 0.9798, 0.2, 0.1354], ["Mo", 0.4804, 0.8681, 0.0686], ["S", 0.1468, 0.5328, 0.0036], ["S", 0.1469, 0.5341, 0.1354], ["Mo", 0.4808, 0.3677, 0.0693], ["S", 0.1471, 0.0339, 0.0042], ["S", 0.1469, 0.0342, 0.1358], ["Mo", 0.6473, 0.7003, 0.0688], ["S", 0.3135, 0.3678, 0.0032], ["S", 0.3139, 0.3673, 0.1353], ["Mo", 0.8133, 0.0336, 0.0691], ["S", 0.48, 0.7004, 0.0028], ["S", 0.4807, 0.7023, 0.1341], ["Mo", 0.647, 0.2005, 0.0698], ["S", 0.3134, 0.8677, 0.0029], ["S", 0.3138, 0.8669, 0.1352], ["Mo", 0.8138, 0.5342, 0.069], ["S", 0.4808, 0.2001, 0.0039], ["S", 0.4805, 0.2012, 0.1358], ["Mo", 0.98, 0.8676, 0.0696], ["S", 0.6472, 0.5336, 0.0026], ["S", 0.6486, 0.5341, 0.1346], ["Mo", 0.9802, 0.3669, 0.0695], ["S", 0.6474, 0.0349, 0.0028], ["S", 0.6468, 0.0334, 0.1352], ["N", 0.3566, 0.0471, 0.7373], ["O", 0.1395, 0.0346, 0.3456], ["O", 0.2851, 0.9176, 0.8497], ["O", 0.2751, 0.5413, 0.8164], ["O", 0.2733, 0.7616, 0.4127], ["O", 0.7528, 0.8182, 0.8081], ["Zr", 0.7704, 0.079, 0.3898], ["O", 0.4993, 0.8264, 0.861], ["O", 0.4731, 0.6187, 0.3588], ["Zr", 0.4262, 0.5673, 0.5419], ["O", 0.7714, 0.6905, 0.3297], ["O", 0.542, 0.4543, 0.537], ["Zr", 0.0401, 0.7809, 0.8482], ["O", 0.083, 0.2292, 0.8237], ["O", 0.9152, 0.9854, 0.6136], ["O", 0.4427, 0.2933, 0.7882], ["O", 0.3492, 0.1832, 0.5708], ["N", 0.6926, 0.4199, 0.4243], ["O", 0.8258, 0.7447, 0.5461], ["N", 0.7297, 0.5039, 0.6266], ["Zr", 0.5121, 0.0178, 0.6907], ["Zr", 0.4322, 0.1149, 0.824], ["O", 0.0065, 0.1596, 0.5285], ["O", 0.7186, 0.5112, 0.7417], ["Zr", 0.9014, 0.9462, 0.5134], ["O", 0.1217, 0.7314, 0.5473], ["Zr", 0.6149, 0.581, 0.6696], ["O", 0.2361, 0.3735, 0.5623], ["O", 0.9775, 0.5122, 0.4161], ["Zr", 0.3142, 0.3602, 0.8293], ["Zr", 0.579, 0.2321, 0.361], ["O", 0.278, 0.612, 0.5944], ["Zr", 0.8538, 0.5579, 0.3618], ["O", 0.8983, 0.9795, 0.4298], ["Zr", 0.5685, 0.5364, 0.3139], ["Zr", 0.1848, 0.8483, 0.7232], ["O", 0.9083, 0.2397, 0.4395], ["Zr", 0.8142, 0.3501, 0.474], ["Zr", 0.9353, 0.869, 0.3671], ["Zr", 0.1409, 0.167, 0.5907], ["Zr", 0.2812, 0.075, 0.494], ["O", 0.6661, 0.2355, 0.5406], ["O", 0.8437, 0.632, 0.8509], ["O", 0.6134, 0.2287, 0.6669], ["Zr", 0.9221, 0.6556, 0.5926], ["O", 0.7312, 0.1899, 0.3361], ["Zr", 0.2614, 0.2214, 0.378], ["N", 0.8909, 0.7111, 0.4293], ["O", 0.3784, 0.1319, 0.4141], ["O", 0.0265, 0.7897, 0.6625], ["Zr", 0.9506, 0.0172, 0.8249], ["N", 0.309, 0.1883, 0.8815], ["O", 0.956, 0.4996, 0.6364], ["O", 0.9331, 0.0682, 0.7391], ["O", 0.514, 0.556, 0.2379], ["O", 0.1188, 0.662, 0.8931], ["O", 0.1237, 0.7048, 0.7828], ["Zr", 0.6709, 0.6018, 0.8112], ["O", 0.1479, 0.493, 0.6977], ["O", 0.864, 0.5392, 0.5167], ["Zr", 0.2618, 0.9187, 0.3671], ["O", 0.167, 0.0934, 0.6695], ["O", 0.765, 0.7824, 0.6808], ["O", 0.5442, 0.9652, 0.6041], ["O", 0.0443, 0.2567, 0.6461], ["Zr", 0.7098, 0.5817, 0.4779], ["O", 0.7877, 0.0587, 0.8414], ["O", 0.1488, 0.3277, 0.3813], ["O", 0.6399, 0.9342, 0.7013], ["O", 0.6171, 0.2328, 0.8636], ["O", 0.3884, 0.9774, 0.5183], ["O", 0.4323, 0.0401, 0.325], ["Zr", 0.7786, 0.2347, 0.829], ["O", 0.396, 0.788, 0.7586], ["Zr", 0.0514, 0.2863, 0.733], ["O", 0.4365, 0.3304, 0.3366], ["O", 0.7283, 0.9577, 0.5372], ["N", 0.0537, 0.7574, 0.3348], ["Zr", 0.5867, 0.0109, 0.5069], ["O", 0.3139, 0.8549, 0.6594], ["Zr", 0.111, 0.3303, 0.4752], ["O", 0.8325, 0.9773, 0.3271], ["Zr", 0.3483, 0.2311, 0.7108], ["N", 0.2655, 0.354, 0.7416], ["O", 0.5033, 0.5096, 0.8587], ["O", 0.1514, 0.9035, 0.4429], ["Zr", 0.2995, 0.7362, 0.841], ["O", 0.2308, 0.2264, 0.4625], ["O", 0.011, 0.4111, 0.526], ["Zr", 0.3339, 0.5807, 0.7342], ["O", 0.2869, 0.5295, 0.4703], ["O", 0.0426, 0.9018, 0.7713], ["Zr", 0.7887, 0.4114, 0.6924], ["O", 0.9163, 0.3948, 0.8788], ["Zr", 0.4333, 0.7057, 0.4252], ["O", 0.6913, 0.4222, 0.3119], ["O", 0.0195, 0.9364, 0.8821], ["O", 0.4462, 0.7794, 0.5168], ["O", 0.1006, 0.9924, 0.5407], ["O", 0.5941, 0.0745, 0.7785], ["Zr", 0.6177, 0.8947, 0.7927], ["O", 0.4593, 0.3709, 0.6535], ["Zr", 0.5618, 0.3163, 0.5861], ["N", 0.5418, 0.6737, 0.6145], ["Zr", 0.3255, 0.8087, 0.5765], ["O", 0.5972, 0.9119, 0.4266], ["Zr", 0.6838, 0.8816, 0.6221], ["O", 0.5333, 0.6144, 0.7456], ["Zr", 0.9612, 0.9326, 0.6896], ["Zr", 0.0933, 0.4406, 0.6062], ["O", 0.8736, 0.3187, 0.7508], ["O", 0.6464, 0.1543, 0.439], ["Zr", 0.0667, 0.6927, 0.4617], ["O", 0.5675, 0.6499, 0.4715], ["H", 0.478, 0.6138, 0.2235], ["H", 0.8011, 0.9645, 0.2885], ["H", 0.117, 0.3774, 0.3578], ["H", 0.0546, 0.7607, 0.2913], ["H", 0.2191, 0.1085, 0.8982], ["H", 0.3766, 0.2359, 0.9143], ["H", 0.8616, 0.4241, 0.9012], ["H", 0.0517, 0.5593, 0.8889]]}, "definitions": "The barrier for holes is the channel's valence edge less the insulator's, and that for electrons is the insulator's conduction edge less the channel's. By our own rule, the glass's valence edge passes over one filled level for every 20 anions, which in oxides usually puts it 0.2 to 0.7 eV under the highest, and with nitrogen can put it further. Its conduction edge passes over up to as many empty levels that are spread over fewer than ten atoms.", "run_times": ["r²SCAN and HSE06 on the channel in our DFT code, 2 runs (3 to 12 atoms): 8 to 30 s each on 16 vCPUs (AMD EPYC, Intel Xeon).", "melt, quench and vibrations of the glass with PET-MAD, 6 runs (99 atoms): 1,173 to 2,043 s each on 4 vCPUs (AMD EPYC, Intel Xeon).", "r²SCAN relaxation of the glass in our DFT code, 6 runs (99 atoms): 108 to 392 s each on 16 vCPUs (AMD EPYC).", "levels of the glass in our DFT code, once with HSE06 and twice with dielectric-dependent PBE0, 6 runs (99 atoms): 217 to 528 s each on 16 vCPUs (AMD EPYC, Intel Xeon).", "melt and quench of the film with PET-MAD, 16 runs (122 atoms): 1,449 to 2,379 s each on 4 vCPUs (AMD EPYC).", "relaxation of the sheet on the film with PET-MAD and D3, 16 runs (158 atoms): 440 to 732 s each on 4 vCPUs (AMD EPYC).", "r²SCAN+rVV10 relaxation of the stack in our DFT code, 16 runs (158 atoms): 68 to 264 s each on 16 vCPUs (AMD EPYC, Intel Xeon)."]}